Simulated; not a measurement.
{"formula": "InGaSe3", "space_group": "P6_1", "property": "Bader charges", "method": {"name": "r²SCAN+rVV10, with Bader's analysis of the density", "program": "our DFT code", "known_error": "In our tests on over 100 crystals, our DFT code's and VASP's mean charges of an element differed by 0.01 e in the median, and by about 0.3 e at most, in perchlorates, where our DFT code's match a calculation with all the electrons."}, "notes": ["A Bader charge is not an oxidation state: in a salt it's usually smaller, and in an alloy it also counts how the atoms share the space.", "Our own script averages the atoms' charges, and gives any maximum of the density on a bond between two like atoms of a non-metal or metalloid to those atoms.", "The remaining notes are on the crystal's structure and ground state.", "The gap in r²SCAN+rVV10 is typically 20 to 30% too narrow, by our tests."], "structure": {"cell": {"a": 6.997, "c": 18.781}, "sites": [["In", "6a", 0.0072, 0.3345, 0], ["Ga", "6a", 0.0134, 0.3285, 0.6382], ["Se", "6a", 0.0194, 0.7208, 0.0091], ["Se", "6a", 0.0241, 0.6469, 0.3498], ["Se", "6a", 0.0527, 0.3694, 0.1515]], "relaxed_in": "r²SCAN+rVV10", "starting_structure": "a calculated one from the Materials Project"}, "values": {"mean_charges_e": {"In": 1.19, "Ga": 1.07, "Se": -0.75}, "mean_basin_volumes_Å3": {"In": 19.3, "Ga": 14.4, "Se": 33.0}}, "ground_state": {"method": "r²SCAN+rVV10", "program": "our DFT code", "energy_above_hull_meV_per_atom": 0, "magnetic_order": "none"}, "run_times": {"this_property": ["Our DFT code, r²SCAN+rVV10 single point with Bader charges (30 atoms, 54 k-points): 40 s on 16 vCPUs (AMD EPYC)."]}}